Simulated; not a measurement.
{"material": "a (001) superlattice of rock-salt MgO and BeO, with 5 and 1 planes of cations in turn, stress-free", "wanted": "its permittivity, soft modes and gap, as a capacitor's dielectric", "series": ["a (001) superlattice of rock-salt MgO and BeO, stress-free: the number of planes of each changes", "a (hkl) superlattice of rock-salt MgO and BeO, with 5 and 1 planes of cations in turn, stress-free: the layers' plane changes"], "method": "Plane-wave PAW DFT in VASP 6.6.1 (a patched build, r10), at 0 K and without spin, in a neutral periodic cell, Mg₁₀Be₂O₁₂. It has a cutoff of 600 eV, mostly the GW potentials, a correction for Pulay stress, and 9 k-points, moved a quarter of a step off Γ. The learned potential PET-MAD searched for distortions from 34 shaken starts, and PBEsol relaxed its lowest minimum. Each functional relaxed the atoms and the lattice itself, and went on downhill wherever a vibration at Γ was unstable, alone or with a strain, whose stiffness was taken from the learned potential. So only distortions with this cell's period were tried. PBEsol then relaxed the cell again from the lowest minimum of at least eight more searches, each four times as long as the first and from another seed. None ended in another form of this phase that was clearly lower. Lower forms may remain. Force constants are by central differences: along all 69 directions in PBEsol, and along the soft and polar ones (18 in r²SCAN+rVV10 and 18 in the LDA) in the others, with PBEsol's between the rest. Optical permittivities and Born charges are by perturbation theory, which VASP doesn't have for meta-GGAs. So each permittivity that is labelled r²SCAN+rVV10 has that functional's structure and forces, but PBEsol's optical part and Born charges on that structure. For fields of 1 MV/cm, the atoms are relaxed at fixed strain under the field's forces on their zero-field Born charges, with the symmetry that the field leaves. Gaps are on a finer mesh through Γ. A hybrid's is for the r²SCAN+rVV10 structure, as PBEsol's gap there plus the hybrid's change from it on a coarse mesh. The dielectric-dependent hybrid is PBE0 with its share of exact exchange set to 1 over PBEsol's mean optical permittivity there.", "definitions": "Permittivities are relative and at fixed strain, for one domain with classical ions at 0 K, and have no part from moving walls, hopping defects or carriers. a, b and c are the conventional axes of the ideal rock-salt structure, as this cell deforms them. Where it shears them, values along a, b and c are along the three perpendicular directions that lie nearest to them. A mean is a third of the trace. A numerical range is for every force constant being 0.1 eV/Å² stiffer or softer, and a permittivity is given as over a value where a direction that carries a dipole is too flat to resolve. The permittivity between two fields is the change in electric displacement over the change in field, each applied to the relaxed cell. An axis's soft mode is the lowest transverse vibration that gives at least a tenth of the ions' permittivity along it, or else the one that gives most. Where several give about a tenth, a slight change in the forces can change which that is. A negative frequency is an imaginary one. A polar distortion is one that allows a polarisation which the ions on their ideal sites wouldn't, and may be only a dopant's off-centring. Shifts are from the nearest ideal sites, less the anions' mean shift. Their polarisation has no part from the electrons, and includes that of the atoms that move around a dopant or vacancy, which isn't ferroelectricity. Space groups hold within 0.012 Å, and coordinations are Hoppe's effective ones. A cell's framework is the bonds of the cations on Mg's sites, up to 1.3 times each one's mean length. The cell counts as its phase while it keeps most of the ideal framework's bonds, gains few others, and keeps roughly its shape, so it may be tilted, distorted, or rebuilt around a dopant.", "known_errors": ["Against measurements, where the first method is judged by marks that were set beforehand. In these checks alone, a cell with any polar distortion counts as having a 1/ε of 0, since none of the measured crystals is ferroelectric.", "1/ε of rock-salt oxides at room temperature, in r²SCAN+rVV10, PBEsol and the LDA: 4 values are off by a mean 20%, 32% and 29%, or with signs −18%, −32% and −27% (mark 20%). That passes.", "1/ε between undoped oxides or their axes, in r²SCAN+rVV10, PBEsol and the LDA: 20 changes are off by 23%, 24% and 26% of their mean size (mark 50%); the sign is right in 20, 20 and 20 of 20 (mark 80%). That passes. Scored again afterwards, with each polar cell's own permittivity: 20 changes are off by 24%, 26% and 26% of their mean size; the sign is right in 20, 19 and 20 of 20.", "The permittivity in a field has no check against measurements for such oxides.", "Undoped oxides' soft modes at room temperature, in r²SCAN+rVV10, PBEsol and the LDA: 11 values are off by a mean 17%, 27% and 15%, or with signs −14%, −27% and −9% (mark 15%). That misses.", "Undoped oxides' lattice constants at room temperature, in r²SCAN+rVV10, PBEsol and the LDA: 12 values are off by a mean 0.2%, 0.3% and 1.2%, or with signs −0.2%, −0.3% and −1.2% (mark 0.5%). That passes.", "Undoped oxides' optical permittivity, which for the first method is PBEsol's on its structure, in r²SCAN+rVV10, PBEsol and the LDA: 7 values are off by a mean 15%, 16% and 15%, or with signs 15%, 16% and 15% (mark 10%). That misses.", "Undoped oxides' gaps, mostly optical ones, in HSE06, the dielectric-dependent hybrid, r²SCAN+rVV10, PBEsol and the LDA: 18 values are off by a mean 8%, 6%, 29%, 42% and 40%, or with signs −2.6%, 3.0%, −29%, −42% and −40% (mark 10%); 11 changes are off by 38%, 20%, 38%, 48% and 43% of their mean size (mark 50%); the sign is right in 10, 11, 10, 9 and 10 of 11 (mark 80%). That passes.", "No superlattice has a check against measurements.", "Measured films of about Mg₁₃Be₃O₁₆ have a permittivity of 18 (Lee and others), nearly twice MgO's, which this method misses: r²SCAN+rVV10 gives about 9.6, against MgO's 9.5.", "A finer k-mesh moved a soft mode's force constant by up to 0.1 eV/Å² in rutile, anatase and SrTiO₃, which is about 3% of a permittivity of 100, and 30% of one of 1,000. Equivalent axes can differ by as much. Four cases were repeated whole on finer meshes, which moved their gaps by under 1%.", "In the first 63 repeats in Quantum ESPRESSO, with other potentials, PBEsol's 1/ε differed by a median 3%. Soft crystals differed more: KTaO₃'s permittivity was about 330 here and 2,500 there, and BaO's 109 and 75.", "The learned potential slightly favours polar forms. Of the first 135 cells that were searched again from another seed, two ended lower, by 1 and 4 meV per formula unit. "], "static_permittivity_normal_to_the_layers": {"r²SCAN+rVV10": 11.5, "PBEsol": 15.1, "LDA": 18.1}, "static_permittivity_along_a_b_c": {"r²SCAN+rVV10": [9.41, 9.18, 11.5], "PBEsol": [10.3, 10.1, 15.1], "LDA": [9.74, 9.61, 18.1]}, "mean_static_permittivity": {"r²SCAN+rVV10": 10.0, "PBEsol": 11.8, "LDA": 12.5}, "optical_permittivity_along_a_b_c": {"PBEsol on the r²SCAN+rVV10 structure": [3.16, 3.15, 3.21], "PBEsol": [3.18, 3.18, 3.24], "LDA": [3.13, 3.13, 3.17]}, "normal to the layers": {"static_permittivity's_numerical_range": {"r²SCAN+rVV10": [11.3, 11.6], "PBEsol": [14.8, 15.4], "LDA": [17.7, 18.6]}, "permittivity_between_fields_of_±1_MV_per_cm": {"r²SCAN+rVV10": 11.5, "PBEsol": 15.1, "LDA": 18.1}, "polarisation_gained_in_each_field_uC_per_cm2": {"r²SCAN+rVV10": [0.93, 0.93], "PBEsol": [1.25, 1.25], "LDA": [1.51, 1.51]}, "energy_stored_in_each_field_J_per_cm3": {"r²SCAN+rVV10": [0.46, 0.46], "PBEsol": [0.63, 0.63], "LDA": [0.75, 0.75]}}, "soft_mode_along_a_b_c_per_cm": {"r²SCAN+rVV10": [405, 411, 223], "PBEsol": [381, 382, 206], "LDA": [319, 297, 238]}, "its_share_of_the_ions'_permittivity": {"r²SCAN+rVV10": [0.62, 0.65, 0.1], "PBEsol": [0.57, 0.4, 0.3], "LDA": [0.16, 0.1, 0.42]}, "the_cell's_lowest_and_highest_optical_vibration_per_cm": {"PBEsol": [125, 857]}, "gap_eV": {"r²SCAN+rVV10": 5.47, "PBEsol": 4.49, "LDA": 4.93, "HSE06": 6.41, "dielectric-dependent hybrid": 7.82}, "dielectric-dependent_hybrid's_share_of_exact_exchange": 0.315, "space_group": {"r²SCAN+rVV10": "P2_1, with a polar distortion", "PBEsol": "P2_1, with a polar distortion", "LDA": "Pmc2_1, with a polar distortion"}, "a_b_c_A": {"r²SCAN+rVV10": [4.202, 4.194, 4.095], "PBEsol": [4.232, 4.226, 4.08], "LDA": [4.188, 4.182, 4.002]}, "angles_deg": {"r²SCAN+rVV10": [90.7, 90.0, 90.0], "PBEsol": [90.4, 90.0, 90.0], "LDA": [90.0, 90.0, 90.0]}, "volume_per_formula_unit_A3": {"r²SCAN+rVV10": 18.04, "PBEsol": 18.24, "LDA": 17.52}, "mean_polar_shift_of_Mg_along_a_b_c_A": {"r²SCAN+rVV10": [0.048, 0.0, 0.0], "PBEsol": [0.051, 0.0, 0.0], "LDA": [0.051, 0.0, 0.0]}, "polarisation_of_the_ions'_shifts_by_formal_charges_uC_per_cm2": {"r²SCAN+rVV10": 18.2, "PBEsol": 17.8, "LDA": 17.7}, "what_explains_them_in_r²SCAN+rVV10": {"by_element": {"Mg": {"mean_bond_A": 2.088, "shortest_bond_A": 1.988, "coordination": 5.9, "largest_shift_A": 0.13, "mean_PBEsol_born_charge_along_a_b_c_e": [1.97, 1.97, 1.95]}, "Be": {"mean_bond_A": 1.592, "shortest_bond_A": 1.557, "coordination": 2.9, "largest_shift_A": 0.62, "mean_PBEsol_born_charge_along_a_b_c_e": [1.89, 1.66, 2.12]}, "O": {"largest_shift_A": 0.31, "mean_PBEsol_born_charge_along_a_b_c_e": [-1.96, -1.92, -1.98]}}, "framework's_bonds": {"ideal": 72, "lost": 6, "new": 0}, "valence_edge": {"over_the_mean_potential_at_the_oxygen_cores_eV": 121.54, "elements'_shares": {"O": 0.97}}, "conduction_edge": {"over_the_mean_potential_at_the_oxygen_cores_eV": 127.01, "elements'_shares": {"O": 0.49, "Mg": 0.37, "Be": 0.14}}}, "changes": {"from": "rock-salt MgO, stress-free", "1000 over the mean static permittivity": {"r²SCAN+rVV10": -6.0, "PBEsol": -14.5, "LDA": -26.2, "methods_agree_on_the_sign": "yes"}, "the gap, in eV": {"r²SCAN+rVV10": -0.28, "PBEsol": -0.16, "LDA": -0.11, "HSE06": -0.25, "dielectric-dependent hybrid": -0.29, "methods_agree_on_the_sign": "yes"}}, "wholly_in_r²SCAN+rVV10": {"method": "The same structure and force constants, with r²SCAN+rVV10's own optical permittivity and Born charges, from finite fields on a k-mesh of their own. In tests in PBEsol, such meshes made the optical permittivity 2 to 3% too low.", "static_permittivity_along_a_b_c": [9.17, 8.95, 11.3], "optical_permittivity_along_a_b_c": [2.93, 2.92, 2.99]}, "r²SCAN+rVV10_structure": {"cell_A": [[4.202, 0.0, 0.0], [0.0, 4.194, -0.024], [0.0, -0.073, 12.286]], "fractional_positions": {"Mg": "0.0061 0.9957 0.9933; 0.9972 0.4953 0.1626; 0.4997 0.9929 0.1637; 0.4948 0.4792 0.9924; 0.9984 0.0005 0.3334; 0.9997 0.5071 0.5030; 0.4972 0.0047 0.5041; 0.4984 0.4995 0.3333; 0.9948 0.0208 0.6743; 0.5061 0.5043 0.6734", "Be": "0.0767 0.5986 0.8118; 0.5767 0.9014 0.8548", "O": "0.4972 0.4935 0.1631; 0.4993 0.9913 0.9851; 0.9931 0.4884 0.9972; 0.9994 0.9947 0.1633; 0.4994 0.5053 0.5034; 0.4984 0.9996 0.3331; 0.9984 0.5004 0.3336; 0.9972 0.0065 0.5036; 0.4396 0.5568 0.8328; 0.4931 0.0116 0.6694; 0.9993 0.5087 0.6816; 0.9396 0.9432 0.8338"}}, "notes_on_the_results": {"doubts": ["The functionals end in different space groups, which adds to their differences."]}, "run_times": ["a search with the learned potential PET-MAD, 3 runs (8 to 24 atoms): 26 to 93 s each on 16 vCPUs (AMD EPYC).", "PBEsol relaxation in VASP, 9 runs (8 to 24 atoms): 9 to 410 s each on 16 vCPUs (AMD EPYC, Intel Xeon).", "PBEsol forces on displaced atoms in VASP, 5 runs (16 to 24 atoms): 86 to 742 s each on 16 vCPUs (AMD EPYC, Intel Xeon).", "r²SCAN+rVV10 relaxation in VASP, 3 runs (8 to 24 atoms): 57 to 1,060 s each on 16 vCPUs (AMD EPYC, Intel Xeon).", "PBEsol permittivity and Born charges by perturbation theory in VASP, 3 runs (16 to 24 atoms): 111 to 233 s each on 16 vCPUs (AMD EPYC, Intel Xeon).", "r²SCAN+rVV10 forces on displaced atoms in VASP, 7 runs (16 to 24 atoms): 228 to 681 s each on 16 vCPUs (AMD EPYC, Intel Xeon).", "r²SCAN+rVV10 relaxation under constant forces in VASP (24 atoms): 286 s on 16 vCPUs (AMD EPYC).", "PBEsol relaxation under constant forces in VASP (24 atoms): 107 s on 16 vCPUs (AMD EPYC).", "LDA relaxation in VASP, 3 runs (8 to 24 atoms): 5 to 403 s each on 16 vCPUs (AMD EPYC, Intel Xeon).", "LDA forces on displaced atoms in VASP, 6 runs (16 to 24 atoms): 42 to 361 s each on 16 vCPUs (AMD EPYC).", "LDA permittivity and Born charges by perturbation theory in VASP (24 atoms): 200 s on 16 vCPUs (AMD EPYC).", "LDA relaxation under constant forces in VASP (24 atoms): 95 s on 16 vCPUs (AMD EPYC).", "a search with the learned potential PET-MAD, 8 runs (24 atoms): 89 to 137 s each on 32 vCPUs (AMD EPYC, Intel Xeon).", "r²SCAN+rVV10 levels on a fine mesh in VASP (24 atoms): 218 s on 16 vCPUs (AMD EPYC).", "PBEsol levels on a fine mesh in VASP, 4 runs (8 to 24 atoms): 25 to 149 s each on 16 vCPUs (AMD EPYC, Intel Xeon).", "LDA levels on a fine mesh in VASP (24 atoms): 119 s on 16 vCPUs (AMD EPYC).", "HSE06 single point in VASP, 3 runs (8 to 24 atoms): 30 to 148 s each on 32 vCPUs (AMD EPYC).", "dielectric-dependent hybrid single point in VASP (24 atoms): 111 s on 32 vCPUs (Intel Xeon).", "r²SCAN+rVV10 permittivity and Born charges in finite fields in VASP (24 atoms): 486 s on 32 vCPUs (AMD EPYC)."]}